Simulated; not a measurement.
{"formula": "Na2Ba4Tc2O11", "space_group": "Amm2", "property": "refractive index and optical absorption", "method": {"name": "r²SCAN by independent particles, moved to HSE06's gap, without excitons, local fields, phonons or spin–orbit coupling", "program": "dft", "known_error": "We have no test on magnets, and in our tests on 54 other crystals with direct gaps over 1.2 eV, it missed the refractive index measured below the gap by 3% on average."}, "notes": ["The onsets share the error of HSE06's gap. In our one test on a magnet of a 4d or 5d metal HSE06's gap was about 2 eV wider than the measured one, and in 44 magnetic insulators of 3d metals it missed by 0.7 eV on average.", "The remaining notes are on the crystal's structure and ground state.", "r²SCAN can choose the wrong magnetic order, or give one to a crystal that really has none."], "caution": "Some of these results are doubtful; see the notes after them.", "values": {"refractive_index_at_long_wavelengths": 2.26, "electronic_permittivity": 5.12, "refractive_index_at_589_nm": 1.19, "refractive_index_at_589_nm_by_polarisation": {"along a": 0.8, "along b": 1.56, "along c": 1.21}, "birefringence_at_long_wavelengths": 0.173, "birefringence_at_589_nm": 0.764, "abbe_number": null, "onset_of_direct_absorption_at_1_per_μm_eV": 1.55, "onset_above_band_gap_eV": 0.08, "onset_of_direct_absorption_at_10_per_μm_eV": 1.73, "direct_absorption_at_589_nm_per_μm": 5.2, "efficiency_of_an_ideal_solar_cell_0.5_μm_thick_by_direct_absorption_percent": 19.0}, "structure": {"cell": {"a": 8.566, "b": 8.13, "c": 8.374}, "sites": [["Na", "2a", 0, 0, 0], ["Na", "2b", 0.5, 0, 0.4747], ["Ba", "8f", 0.2228, 0.2478, 0.2541], ["Tc", "2a", 0, 0, 0.5047], ["Tc", "2b", 0.5, 0, 0.9983], ["O", "2a", 0, 0, 0.2694], ["O", "2a", 0, 0, 0.7326], ["O", "2b", 0.5, 0, 0.2077], ["O", "4c", 0.2311, 0, 0.5074], ["O", "4c", 0.2775, 0, 0.979], ["O", "4d", 0, 0.2277, 0.4979], ["O", "4e", 0.5, 0.1994, 0.8948]], "relaxed_in": "r²SCAN", "starting_structure": "a guess, made by putting other elements into another crystal's structure, and relaxing or resizing it with learned potentials"}, "ground_state": {"method": "r²SCAN", "program": "dft", "energy_above_hull_meV_per_atom": 0, "magnetic_order": "ferromagnetic", "kind_of_order_is_decided_in_this_method": false}, "notes_on_the_results": {"notes": ["Every transition is moved up by 1.30 eV, which makes the least direct gap 1.47 eV, as in HSE06. That is also its band gap.", "The transition across r²SCAN's least direct gap, at Γ, is forbidden or nearly so: its Kane energy 2|p|²/m is under 0.01 eV. The first transition at that point whose mean Kane energy is 1 eV or more lies 2.86 eV higher.", "Some polarisation reaches 1 per μm at 1.52 eV, and at 1.67 eV all of them do, a spread of 0.14 eV. By axis, it is first reached at 1.52 eV along a, 1.67 eV along b and 1.62 eV along c.", "Up to 8 eV, the mean ε₂, smoothed by 0.1 eV, has peaks of 6.6 at 1.8 eV and 5.0 at 4.7 eV.", "Light of 589 nm lies above the direct gap, so the index there is the real part of a complex one, which we haven't tested and which can change fast with the wavelength. The mean index doesn't rise from 656 nm to 486, where it is 2.35 and 1.99, so it has no Abbe number.", "The mean indices, the absorption, its onsets and the efficiency are from n and k averaged over the three principal polarisations, whose permittivities are the eigenvalues of the complex tensor. The electronic permittivity is the mean of those eigenvalues in the static limit, and so needn't be the mean index squared. At 589 nm the three polarisations have indices of 0.80, 1.21 and 1.56, and coefficients 4πk/λ of 8.0, 6.8 and 0.79 per μm. Where the polarisations differ much, a real film or powder can be far from their mean, depending on its grains' size and orientation.", "Sunlight (AM1.5G) offers 30.1 mA/cm² above the band gap of 1.47 eV, of which a film 500 nm thick on a mirror, with no reflection at its front, absorbs 17.9. With only the radiative loss of a perfect absorber with that gap, a film's efficiency would be 19.0%. That is as uncertain as the absorption near the edge.", "The shift exceeds the gap that it corrects, so the strength of the absorption near the edge is uncertain. Where that absorption is strong, the index is uncertain too, even at long wavelengths. In a magnet one shift for all transitions is crude, and those within an ion's own shell, which colour many such crystals, are missing.", "HSE06 can hold up moments and open a false gap in a compound of a 4d or 5d metal that is really a metal, as many ruthenates and molybdates are.", "The remaining notes are on the crystal's structure and ground state.", "The magnetic order is undecided, since the lowest states are too close to rank with confidence.", "The gap depends on the order: in r²SCAN and on the same k-points, another state, with opposed spins and no net moment, has a gap that is 0.26 eV wider.", "Without a U, the gap in r²SCAN of a compound with moments on an open d shell can be several times too narrow."]}, "run_times": {"this_property": ["HSE06 single point with band energies (19 atoms, 32 k-points, bands at 2 k-points, spin-polarised): 86 s on 16 vCPUs (Intel Xeon).", "r²SCAN single point with independent-particle optics (19 atoms, 192 k-points, 48-point k-mesh for the optics, 169 bands, k·p interpolation between the k-points, spin-polarised): 75 s on 16 vCPUs (Intel Xeon).", "r²SCAN single point with independent-particle optics (19 atoms, 192 k-points, 1 k-point for the optics, 53 empty bands, spin-polarised): 77 s on 16 vCPUs (Intel Xeon).", "Together these used 63 vCPU-minutes."]}}